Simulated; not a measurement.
{"formula": "Ag2Al2TeS3", "space_group": "C2", "property": "band gap", "method": {"name": "HSE06, without phonons or spin–orbit coupling, but for the values that name the coupling", "program": "dft", "known_error": "In our tests on 80 compounds of Cu or Ag, HSE06 missed the measured gap by 0.35 eV on average, and was usually too narrow."}, "notes": ["HSE06's band edges were sought on its k-mesh, at points where the ground state's bands lie at or near their edges, and where its own levels pointed to a narrower gap. So a place that symmetry doesn't fix is usually taken from those bands, and is only rough.", "The change that spin–orbit coupling makes to the gap is from HSE06 made self-consistent with it.", "Coordinates of k are in the reciprocal axes of the conventional cell."], "structure": {"cell": {"a": 12.043, "b": 5.796, "c": 6.028, "beta": 117.45}, "sites": [["Ag", "4c", 0.1412, 0, 0.8708], ["Al", "4c", 0.1313, 0.544, 0.3967], ["Te", "2a", 0, 0.3008, 0], ["S", "2b", 0, 0.7446, 0.5], ["S", "4c", 0.2496, 0.2874, 0.6989]], "relaxed_in": "r²SCAN", "starting_structure": "a calculated one from the Open Quantum Materials Database"}, "values": {"band_gap_eV": 2.6, "gap_type": "indirect", "valence_top_at": "near k = (0.63, 0, 0.32)", "conduction_bottom_at": "Γ", "least_direct_gap_eV": 2.64, "least_direct_gap_at": "Γ", "band_gap_with_spin_orbit_eV": 2.53, "least_direct_gap_with_spin_orbit_eV": 2.58}, "ground_state": {"method": "r²SCAN", "program": "dft", "energy_above_hull_meV_per_atom": 49, "band_gap_eV": 2.07, "band_gap_with_spin_orbit_eV": 2.02, "magnetic_order": "none"}, "run_times": {"this_property": ["HSE06 single point with band energies, 2 runs (8 atoms): 10 s (3×3×3 k-mesh, bands at 1 k-point) and 30 s (60 k-points, bands at 3 k-points) on 16 vCPUs (AMD EPYC).", "HSE06+SOC single point with band energies (8 atoms, 3×3×3 k-mesh, bands at 1 k-point): 56 s on 16 vCPUs (AMD EPYC).", "Together these used 26 vCPU-minutes."]}}